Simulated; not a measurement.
{"formula": "Cs2NaNpF6", "space_group": "Fm-3m", "property": "refractive index and optical absorption", "method": {"name": "r²SCAN by independent particles, moved to HSE06's gap, without excitons, local fields, phonons or spin–orbit coupling", "program": "dft", "known_error": "We have no test on magnets, and in our tests on 54 other crystals with direct gaps over 1.2 eV, it missed the refractive index measured below the gap by 3% on average."}, "notes": ["In a magnet one shift for all transitions is crude, and those within an ion's own shell, which colour many such crystals, are missing. Its magnetic order, with its orbitals, has less symmetry than the given structure, and so adds to any difference between polarisations. Domains, or warmth, would average that part out. With Np, spin–orbit coupling could lower the edge by anything from almost nothing to about 1.2 eV, and no value from this spectrum is corrected for that. If p, d or f levels of Np form a band edge, spin–orbit coupling mixes them, which can brighten a weak or forbidden transition, though not one that parity forbids, and can shrink the spread between polarisations. r²SCAN misplaces the f levels of Np, so the transitions from or to them are unreliable.", "Spin–orbit coupling, which is left out, splits a partly filled f shell, and may change the gap and this spectrum markedly.", "The onsets share the error of HSE06's gap. We have no test on such magnets, and in our tests on four magnetic dioxides of actinides HSE06 missed the measured gap by 0.3 eV on average.", "The remaining notes are on the crystal's structure and ground state.", "A partly filled 5f shell has several states in r²SCAN, and a calculation can end in one that is up to 0.1 eV per atom above the lowest, with another gap and another ranking of the magnetic orders.", "The ground state's moments on neptunium are the spins alone, without the orbital moments that spin–orbit coupling brings. The real moments on neptunium, and their order, may be quite different, or they may vanish.", "r²SCAN puts the filled 5f levels of neptunium too high and the empty ones too low, so the real gap may be much wider than r²SCAN's, as it was by 1.5 to 2 eV in our tests of three dioxides.", "With spin–orbit coupling a gap in r²SCAN is usually too narrow, so it needn't be nearer the real one than the gap without.", "r²SCAN can choose the wrong magnetic order, or give one to a crystal that really has none."], "caution": "Some of these results are doubtful; see the notes after them.", "structure": {"cell": {"a": 9.226}, "sites": [["Cs", "8c", 0.25, 0.25, 0.25], ["Na", "4a", 0, 0, 0], ["Np", "4b", 0.5, 0.5, 0.5], ["F", "24e", 0.2501, 0, 0]], "relaxed_in": "r²SCAN", "starting_structure": "a calculated one from the Alexandria database"}, "values": {"refractive_index_at_long_wavelengths": 1.55, "electronic_permittivity": 2.41, "refractive_index_at_589_nm": 1.57, "abbe_number": 38, "onset_of_direct_absorption_at_1_per_μm_eV": 4.13, "onset_above_band_gap_eV": 1.21, "onset_of_direct_absorption_at_10_per_μm_eV": 4.43, "direct_absorption_at_589_nm_per_μm": 0, "efficiency_of_an_ideal_solar_cell_0.5_μm_thick_by_direct_absorption_percent": 0.5}, "ground_state": {"method": "r²SCAN", "program": "dft", "energy_above_hull_meV_per_atom": 16, "magnetic_order": "ferromagnetic", "kind_of_order_is_decided_in_this_method": false}, "notes_on_the_results": {"notes": ["Every transition is moved up by 1.02 eV, which makes the least direct gap 2.93 eV, as in HSE06. That is also its band gap, to within 0.02 eV.", "The transition across r²SCAN's least direct gap, at L, is forbidden or nearly so: its Kane energy 2|p|²/m is under 0.01 eV. No transition at that point up to 3.0 eV higher has a mean Kane energy of 1 eV.", "Direct absorption that is under 1 per μm, but can still matter in a thick piece, begins at the least direct gap of 2.93 eV.", "Some polarisation reaches 1 per μm at 4.11 eV, and at 4.25 eV all of them do, a spread of 0.14 eV.", "Up to 10 eV, the mean ε₂, smoothed by 0.1 eV, has a peak of 1.3 at 4.6 eV.", "Sunlight (AM1.5G) offers 2.3 mA/cm² above the band gap of 2.92 eV, of which a film 500 nm thick on a mirror, with no reflection at its front, absorbs 0.2. With only the radiative loss of a perfect absorber with that gap, a film's efficiency would be 0.5%.", "The order of its spins splits polarisations that the given structure makes alike, so the spread of the onsets is unsure, and the birefringence may owe something to that order.", "The remaining notes are on the crystal's structure and ground state.", "The magnetic order is undecided, since the lowest states are too close to rank with confidence.", "A distortion to a lower symmetry strains the crystal by up to 1.3% and shifts atoms by up to 0.05 Å, which is averaged out in the structure that is given."]}, "run_times": {"this_property": ["HSE06 single point with band energies, 2 runs (10 atoms, 50 k-points, bands at 3 k-points, spin-polarised): 2.2 to 3.6 min each on 16 vCPUs (AMD EPYC).", "PBEsol+U single point, 2 runs (10 atoms, 16 k-points, spin-polarised): 5 to 6 s each on 4 vCPUs (AMD EPYC).", "PBEsol+U search for the lowest filling of the orbitals (10 atoms, 16 k-points, spin-polarised, light settings): 5 s on 4 vCPUs (AMD EPYC).", "r²SCAN single point with independent-particle optics, 2 runs (10 atoms, 6×6×6 k-mesh, spin-polarised): 2.2 min (1 k-point for the optics, 29 empty bands) and 9.4 min (51 empty bands, k·p interpolation between the k-points) on 4 vCPUs (AMD EPYC).", "Together these used 2.3 vCPU-hours."]}}